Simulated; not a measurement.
{"material": "amorphous Ge₃₀S₄₀Se₃₀", "family": "infrared chalcogenide glasses", "design": {"base": "Se", "second": "Ge", "second_percent": 30, "third": "S", "third_percent": 40, "fourth": null, "fourth_percent": 0}, "nominal_atomic_percent": {"Ge": 30.0, "S": 40.0, "Se": 30.0}, "method": "One cell of this glass, which learned potentials quenched from the melt and DFT then relaxed. One cell's values scatter about the glass's. The melts were cooled under a load, which was chosen to bring six trial glasses near their measured densities. So fast a quench leaves more disorder than a real glass has, and the composition may really crystallise or unmix. VASP then calculated the cells in r²SCAN+rVV10 at one k-point, without spin. A cell counts as relaxed if no force is over 0.15 eV/Å. A learned potential proposes how the ions follow a strain or a field, and directions in which it slides are pinned. That can leave one cell's modulus a fifth too high. The moduli are Voigt's averages, an upper bound. Neighbours are counted within 0.4 Å of the sum of their covalent radii but not across four-membered rings, and their means are over the atoms. The mean bond length averages each kind of bond's median. The formation energy is from the elements' crystals and molecules, whose runs had their own cutoff and k-meshes, with no correction. The electrons' responses are plain r²SCAN's. The spectrum is of independent electrons on a finer mesh, with the empty bands raised by HSE06's shift. Tauc's line is fitted where α is 100,000 to 400,000 per cm. The index is at 1550 nm, from that spectrum alone. The index leaves out the defects' absorption, below the Tauc gap or under 0.25 eV in r²SCAN. A nearly gapless cell's index can be a fifth from the others'.", "check_against_measurements": {"summary": "Against measurements on chalcogenide films and glasses, this method's mean error, and its root-mean-square error in a change, were: density 3% low and 4% (32 cases, and 1 with no value); Young's modulus 14% low and 20% (32 cases); index 7% high and 11% (18 cases); dielectric constant κ 4% high and 24% (8 cases, and 2 with no value); Tauc gap 22% low and 29% (27 cases). Over amorphous materials of all sorts, they were 1% high and 2% for 50 bond lengths, and 1% high and 13% for 53 coordination numbers. Between like materials the Tauc gap did no better than predicting no change. There were too few cases to judge dielectric constant κ. No formation energy or thermal conductivity was compared.", "properties": {"density": {"bar": "met", "least_change_taken_as_resolved": "10%"}, "Young's modulus": {"bar": "missed, with an error in a change of 20%, against a bar of 13% and 44% for predicting no change", "least_change_taken_as_resolved": "22%"}, "refractive index": {"bar": "missed, with an error in a change of 11%, against a bar of 3.5% and 22% for predicting no change", "least_change_taken_as_resolved": "13%"}, "mean bond length": {"bar": "missed, with an error in a change of 2.7% among films, against a bar of 2% and 22% for predicting no change", "least_change_taken_as_resolved": "4%"}, "mean coordination number": {"bar": "missed, with an error in a change of 13% (15% among films), against a bar of 10% and 69% for predicting no change", "least_change_taken_as_resolved": "17%"}}, "failed": {"Tauc gap, between like materials": "an error in a change of 29%, against a bar of 9% and 24% for predicting no change"}}, "atoms_in_the_cell": {"Ge": 30, "S": 40, "Se": 30}, "density_g_per_cm3": 3.29, "youngs_modulus_gpa": 15.233, "mean_coordination": 2.6, "mean_bond_length_angstrom": 2.291, "formation_energy_ev_per_atom": -0.224, "static_dielectric_constant": 6.58, "refractive_index": 2.194, "tauc_gap_ev": 2.147, "bulk_modulus_gpa": 10.131, "shear_modulus_gpa": 6.096, "electronic_dielectric_constant": 4.833, "hse06_gap_between_levels_at_gamma_ev": 2.178, "failures": [], "structure_from_the_learned_potential": {"cubic_cell_side_angstrom": 14.343, "positions_angstrom": {"Ge": [[0.317, 8.963, 12.617], [3.589, 0.602, 11.498], [11.92, 6.68, 12.341], [0.71, 7.831, 4.988], [9.086, 9.656, 2.342], [7.67, 1.629, 6.936], [7.944, 3.927, 2.035], [6.232, 12.677, 11.771], [7.259, 12.748, 8.424], [14.213, 11.494, 11.22], [10.548, 0.902, 11.921], [12.354, 5.69, 5.372], [3.513, 4.534, 11.429], [1.7, 10.44, 5.861], [4.507, 3.839, 6.934], [10.857, 11.736, 4.426], [2.469, 3.418, 0.285], [2.49, 2.942, 3.678], [5.334, 9.326, 11.797], [3.385, 8.777, 0.301], [5.053, 6.346, 9.633], [10.382, 8.182, 0.119], [1.189, 4.667, 6.236], [9.427, 2.444, 14.285], [5.081, 11.778, 6.681], [0.469, 0.864, 1.61], [10.101, 0.558, 4.723], [12.673, 13.3, 2.447], [6.181, 10.988, 0.374], [9.673, 4.435, 5.342]], "S": [[2.41, 5.153, 13.248], [8.299, 1.736, 1.747], [10.492, 10.331, 0.739], [12.274, 6.994, 0.198], [2.862, 6.143, 10.003], [13.039, 10.5, 12.834], [5.09, 13.163, 8.412], [2.43, 3.589, 7.72], [13.308, 7.026, 3.866], [9.384, 4.62, 0.465], [4.335, 12.992, 4.956], [8.552, 0.22, 8.475], [5.715, 4.85, 11.191], [13.624, 5.321, 7.182], [7.851, 4.777, 4.099], [2.767, 2.54, 10.719], [4.469, 11.358, 11.466], [10.397, 6.385, 6.191], [6.035, 8.376, 9.888], [1.569, 10.054, 11.125], [13.131, 1.021, 3.115], [3.729, 8.034, 12.568], [14.133, 13.232, 0.745], [6.918, 12.916, 13.877], [7.284, 11.346, 6.672], [8.535, 1.835, 12.334], [11.563, 3.891, 4.293], [0.595, 3.069, 4.817], [0.497, 2.385, 14.329], [2.388, 4.571, 2.16], [10.605, 13.024, 6.146], [1.79, 9.402, 3.845], [0.183, 9.056, 6.776], [9.271, 3.216, 7.164], [2.323, 6.335, 5.331], [2.152, 13.676, 10.335], [8.931, 7.54, 1.686], [6.937, 9.352, 13.367], [5.764, 0.414, 11.054], [5.815, 4.326, 1.395]], "Se": [[0.88, 12.666, 5.597], [4.784, 7.642, 1.87], [11.359, 1.633, 9.778], [9.837, 9.626, 4.574], [13.798, 4.099, 11.055], [3.627, 9.979, 7.159], [5.521, 5.992, 7.322], [10.224, 13.203, 2.548], [13.563, 1.79, 10.41], [13.852, 7.288, 11.154], [11.579, 1.555, 13.978], [5.91, 6.242, 0.349], [7.074, 10.869, 2.559], [2.513, 0.734, 2.786], [2.78, 13.856, 6.272], [4.649, 3.323, 4.621], [13.141, 12.012, 9.18], [7.892, 11.626, 10.426], [3.299, 0.109, 13.782], [9.877, 7.87, 12.175], [1.048, 8.397, 0.474], [10.893, 12.002, 10.016], [0.715, 13.548, 12.065], [10.946, 12.904, 12.15], [4.454, 2.088, 14.311], [3.826, 11.075, 0.704], [13.071, 11.335, 3.677], [11.491, 4.563, 11.395], [7.572, 0.626, 4.85], [5.706, 2.225, 8.151]]}}, "structure_relaxed_by_dft": {"cubic_cell_side_angstrom": 14.33, "positions_angstrom": {"Ge": [[0.289, 8.785, 12.772], [3.46, 0.527, 11.414], [11.782, 6.738, 12.421], [0.764, 7.903, 4.871], [9.018, 9.72, 2.476], [7.71, 1.609, 6.895], [8.058, 3.842, 1.937], [6.154, 12.69, 11.838], [7.152, 12.794, 8.503], [14.161, 11.351, 11.399], [10.782, 0.636, 11.913], [12.426, 5.724, 5.237], [3.482, 4.446, 11.331], [1.63, 10.534, 5.828], [4.587, 3.905, 6.891], [10.833, 11.779, 4.547], [2.501, 3.376, 0.227], [2.615, 3.016, 3.606], [5.321, 9.318, 11.85], [3.421, 8.652, 0.387], [5.061, 6.35, 9.642], [10.365, 8.33, 0.227], [1.326, 4.768, 6.099], [9.566, 2.332, 14.176], [4.995, 11.87, 6.713], [0.554, 0.839, 1.681], [10.151, 0.642, 4.728], [12.759, 13.242, 2.555], [6.121, 10.974, 0.435], [9.775, 4.386, 5.279]], "S": [[2.341, 5.066, 13.124], [8.442, 1.653, 1.681], [10.507, 10.438, 0.973], [12.169, 7.018, 0.3], [2.86, 6.121, 9.953], [13.079, 10.391, 13.102], [4.972, 13.21, 8.486], [2.493, 3.637, 7.615], [13.374, 7.055, 3.719], [9.482, 4.532, 0.353], [4.326, 13.174, 5.015], [8.494, 0.243, 8.535], [5.693, 4.782, 11.149], [13.752, 5.457, 7.034], [7.973, 4.728, 3.998], [2.712, 2.473, 10.576], [4.405, 11.339, 11.539], [10.476, 6.351, 6.134], [6.025, 8.385, 9.921], [1.589, 9.971, 11.371], [13.243, 0.97, 3.236], [3.777, 7.942, 12.626], [14.23, 13.16, 0.867], [6.804, 12.943, 13.959], [7.195, 11.386, 6.758], [8.752, 1.636, 12.214], [11.669, 3.884, 4.201], [0.693, 3.159, 4.705], [0.486, 2.396, 0.089], [2.58, 4.616, 2.055], [10.68, 13.138, 6.227], [1.806, 9.548, 3.787], [0.163, 9.044, 6.693], [9.422, 3.099, 7.077], [2.437, 6.447, 5.173], [1.99, 13.607, 10.22], [8.853, 7.631, 1.734], [6.951, 9.387, 13.401], [5.682, 0.423, 11.097], [5.921, 4.206, 1.279]], "Se": [[0.85, 12.767, 5.512], [4.946, 7.595, 1.89], [11.807, 0.921, 9.771], [9.701, 9.724, 4.737], [12.205, 4.477, 9.745], [3.517, 10.078, 7.165], [5.595, 6.053, 7.335], [10.284, 13.233, 2.641], [13.398, 2.542, 10.296], [13.832, 7.064, 11.317], [11.739, 1.458, 13.942], [5.946, 6.153, 0.307], [7.005, 10.933, 2.639], [2.649, 0.776, 2.785], [2.72, 13.953, 6.318], [4.741, 3.527, 4.552], [13.076, 11.427, 9.315], [7.831, 11.668, 10.488], [3.152, 0.044, 13.701], [9.943, 8.255, 12.251], [1.115, 8.138, 0.6], [10.816, 11.796, 10.094], [0.481, 13.598, 11.877], [10.875, 12.614, 12.273], [4.416, 1.975, 14.177], [3.758, 10.967, 0.76], [13.033, 11.253, 3.797], [10.761, 4.773, 11.554], [7.608, 0.599, 4.812], [5.746, 2.245, 8.081]]}}, "run_times": ["melt and quench on a learned NEP in LAMMPS, and an anneal on PET-MAD-S 1.6, 6 runs (100 atoms): 1,277 to 2,229 s each on 4 vCPUs (AMD EPYC).", "r²SCAN+rVV10 relaxation in VASP, 6 runs (100 atoms): 348 to 1,333 s each on 16 vCPUs (AMD EPYC).", "r²SCAN response to a field in VASP, 4 runs (100 atoms): 1,234 to 1,861 s each on 16 vCPUs (AMD EPYC, Intel Xeon).", "r²SCAN+rVV10 force constants in VASP, 4 runs (100 atoms): 435 to 1,024 s each on 16 vCPUs (AMD EPYC).", "r²SCAN+rVV10 elastic constants in VASP, 6 runs (100 atoms): 1,081 to 1,855 s each on 16 vCPUs (AMD EPYC, Intel Xeon).", "HSE06 levels in VASP, 4 runs (100 atoms): 150 to 246 s each on 16 vCPUs (AMD EPYC, Intel Xeon).", "r²SCAN optical spectrum in VASP, 4 runs (100 atoms): 543 to 1,214 s each on 16 vCPUs (AMD EPYC)."]}